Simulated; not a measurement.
{"formula": "Fe3Pt", "space_group": "Fm-3m", "property": "surface energy and work function", "of": {"face": "(1 1 1)", "termination": "half a plane of Fe, with Fe at 0.86 Å and Pt at 1.71 Å beneath it as cut"}, "method": {"name": "r²SCAN on a slab", "program": "dft", "known_error": "In our r²SCAN tests on four faces of Fe and Ni, work functions were 0.25 to 1.0 eV too low, and Fe's mean surface energy matched measurement; other magnets' are untested."}, "notes": ["The slab was started in the crystal's magnetic order, and no other was tried at the face.", "The surface stress is rough: in our test on one face of a metal, it went from 0.8 to 1.9 N/m with the mesh and the thickness.", "The moments are sizes, for each element's outermost atoms, however deep those lie. Each is within a sphere whose radius is about 0.4 of its atom's shortest bond, so a change in that bond at the face changes the value by that alone.", "The cut leaves half of one plane on each side, and a face that ends in a whole plane can have very different values.", "The cut breaks 46.1 Fe–Fe (2.56 to 2.96 Å) and 32.9 Fe–Pt (2.56 to 2.96 Å) bonds per nm², for the two new faces together.", "The slab is bare and stoichiometric. A learned potential (PET-OMat) chose its cut and starting positions, from which r²SCAN relaxed it. A reconstruction may have been missed, and no other thickness was tried.", "The values leave out spin–orbit coupling.", "The remaining notes are on the crystal's structure and ground state.", "r²SCAN puts the magnetic metals Cr, Fe and Co too low in energy beside many of their compounds, so one that has been made can seem unstable, most of all where that element is among its competing phases.", "r²SCAN can give a metal moments that are too large, or that the real one lacks, and can choose the wrong order."], "caution": "The crystal's structure or ground state is in some doubt; see the notes after the results.", "values": {"surface_energy_J_per_m2": 2.19, "work_function_eV": 3.96, "tensile_surface_stress_averaged_over_directions_N_per_m": 1.0, "outer_atoms_move_out_from_slab_middle_A": {"Fe": -0.3}, "moment_within_spheres_of_topmost_atoms_μB": {"Fe": 3.02, "Pt": 0.53}, "their_moment_within_spheres_in_the_crystal_μB": {"Fe": 2.82, "Pt": 0.61}}, "structure": {"cell": {"a": 5.923}, "sites": [["Fe", "4a", 0, 0, 0], ["Fe", "8c", 0.25, 0.25, 0.25], ["Pt", "4b", 0.5, 0.5, 0.5]], "relaxed_in": "r²SCAN", "starting_structure": "a calculated one from the Open Quantum Materials Database", "slab": {"atoms": 24, "thickness_A": 10.3, "surface_cell": {"a": 4.19, "b": 7.25, "gamma": 90.0}}}, "ground_state": {"method": "r²SCAN", "program": "dft", "energy_above_hull_meV_per_atom": 26, "magnetic_order": "ferromagnetic"}, "notes_on_the_results": {"notes": ["Another cut of this face gives 2.23 J/m², as the mean of its two sides.", "The remaining notes are on the crystal's structure and ground state.", "The crystal lies 26 meV per atom above another structure of this formula, one from Alexandria in space group Pm-3n."]}, "run_times": {"this_property": ["The learned potential PET-OMat, first guess at the structure, which DFT may not use (4 atoms): 7 s on 4 vCPUs (Intel Xeon).", "The learned potential PET-OMat, screening and relaxations of candidate slabs, 3 runs (at most 96 atoms): from 20 s (1 face) to 86 s (7 faces) on 16 vCPUs, summing to 2.2 min.", "r²SCAN relaxation in a fixed cell, 5 runs (spin-polarised, cell with vacuum): from 24 s (12 atoms, 81 k-points, 4 steps) to 1.7 min (32 atoms, 45 k-points, 6 steps) on 16 vCPUs, summing to 4.0 min.", "r²SCAN single point, 7 runs (spin-polarised): from 18 s (12 atoms, 169 k-points, cell with vacuum) to 2.1 min (24 atoms, 104 k-points, cell with vacuum) on 16 vCPUs (AMD EPYC), summing to 6.6 min.", "r²SCAN single point, 3 runs (4 atoms, spin-polarised): from 44 s (3,211 k-points) to 1.8 min (4,030 k-points) on 4 vCPUs (AMD EPYC), summing to 3.4 min.", "Together these used 3.7 vCPU-hours.", "These runs were for 5 cuts of its faces together."]}}